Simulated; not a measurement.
{"formula": "La2MgAg3Ga4", "space_group": "P-4m2", "property": "relaxed structure and formation energy", "method": {"name": "r²SCAN", "program": "dft", "known_error": "On alloys and other crystals with few anions or none in our tests, it missed measured formation enthalpies by 0.05 eV per atom and volumes by 1.5% on average. Its competing phases and elements may have used any of our builds. Put on one zero, their energies agreed within 0.13 meV per atom in nine of ten, but about one magnetic run in fifty ended in another state."}, "notes": ["A learned potential took the relaxation's first steps, and DFT finished it. No distortion of lower symmetry was looked for, except any that an order of spins or orbitals brings, so the crystal may be unstable against one.", "The hull is built from a list of measured and predicted phases of these elements, in the same method. Most of those were relaxed by a learned potential and then loosely by DFT, which in a few left the potential's cell as it was.", "In our tests the cohesive energies of 22 transition metals missed by 0.4 eV per atom on average, and a compound carries its elements' errors in proportion.", "The states at the Fermi level are averaged over about 0.1 eV.", "A label such as Ag1 counts that element's sites, in the structure's order.", "The formation energy is relative to double hcp La, hcp Mg, fcc Ag and α-Ga.", "Our list of phases has no other structure of this formula, so none was compared."], "values": {"formation_energy_eV_per_atom": -0.44, "energy_above_hull_meV_per_atom": 104, "cohesive_energy_eV_per_atom": 3.39, "band_gap_eV": 0.0, "states_at_fermi_level_per_eV_per_atom": 0.49, "unenhanced_sommerfeld_coefficient_mJ_per_K2_per_mol_of_atoms": 1.16, "density_g_per_cm3": 6.98, "volume_Å3_per_atom": 21.52, "magnetic_order": "none", "dimensions_of_bonding": 3, "is_polar": false, "nearest_neighbours_Å": {"Ag–Ga": 2.54, "Mg–Ga": 2.71, "La–Ga": 3.36}, "neighbours": {"La": "8 Ga (4 at 3.36 and 4 at 3.48 Å), 6 Ag (4 at 3.37 and 2 at 3.59 Å) and 2 Mg at 3.59 Å", "Mg": "4 Ga at 2.71 Å, 4 Ag at 3.12 Å and 4 La at 3.59 Å [distorted cuboctahedron]", "Ag1": "4 Ga at 2.71 Å, 4 Mg at 3.12 Å and 4 La at 3.59 Å [distorted cuboctahedron]", "Ag2": "5 Ga (1 at 2.54 and 4 at 2.62 Å) and 4 La at 3.37 Å", "Ga1 and Ga2": "4 Ag at 2.62 Å, 4 Ga at 3.12 Å and 4 La at 3.48 Å [distorted cuboctahedron]", "Ga3": "3 Ag (1 at 2.54 and 2 at 2.71 Å), 2 Mg at 2.71 Å and 4 La at 3.36 Å"}, "lowest_mixture_of_other_formulas": [{"formula": "LaGa2", "space_group": "P6/mmm", "share_of_atoms": 0.6, "formation_energy_eV_per_atom": -0.819, "structure_is_from": "the Materials Project"}, {"formula": "MgAg3", "space_group": "Cmcm", "share_of_atoms": 0.4, "formation_energy_eV_per_atom": -0.13, "structure_is_by_analogy": true}], "energy_above_that_mixture_meV_per_atom": 104}, "structure": {"cell": {"a": 4.41, "c": 11.064}, "sites": [["La", "2g", 0, 0.5, 0.2564], ["Mg", "1a", 0, 0, 0], ["Ag", "1b", 0.5, 0.5, 0], ["Ag", "2g", 0, 0.5, 0.6276], ["Ga", "1c", 0.5, 0.5, 0.5], ["Ga", "1d", 0, 0, 0.5], ["Ga", "2g", 0, 0.5, 0.8575]], "relaxed_in": "r²SCAN", "before_relaxation": {"source": "a calculated one from the Alexandria database", "space_group": "P-4m2", "cell": {"a": 4.402, "c": 11.321}, "sites": [["La", "2g", 0, 0.5, 0.2557], ["Mg", "1a", 0, 0, 0], ["Ag", "1b", 0.5, 0.5, 0], ["Ag", "2g", 0, 0.5, 0.63], ["Ga", "1c", 0.5, 0.5, 0.5], ["Ga", "1d", 0, 0, 0.5], ["Ga", "2g", 0, 0.5, 0.8562]]}}, "notes_on_the_results": {"notes": ["No lower state came from starting with parallel or opposed spins."]}, "run_times": {"relaxation_and_ground_state": ["The learned potential PET-MAD, first guess at the structure, which DFT may not use (10 atoms): 9 s on 4 vCPUs (AMD EPYC).", "r²SCAN single point, 9 runs: from 9 s (10 atoms, 144 k-points, light settings) to 47 s (20 atoms, 72 k-points, spin-polarised, light settings) on 4 vCPUs (AMD EPYC), summing to 3.6 min.", "r²SCAN single point, 2 runs (20 atoms, 72 k-points, spin-polarised, light settings): 19 to 21 s each on 16 vCPUs (AMD EPYC).", "r²SCAN relaxation (10 atoms, 196 k-points, 5 steps): 7 s on 16 vCPUs (AMD EPYC).", "r²SCAN single point with band energies (10 atoms, 200 k-points, bands at 121 k-points): 12 s on 16 vCPUs (AMD EPYC).", "Together these used 31 vCPU-minutes."]}}